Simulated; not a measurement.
{"step": "CH2OH* → CHOH* + H*", "face": "Cu(111)", "about": "Part of a network of reactions for the thermal atomic layer deposition of Cu on itself. The slab was cut from the crystal at rev-vdW-DF2's lattice (a = 3.608 Å), and is 6.2 Å thick, with its lowest 50% of atoms held. In rev-vdW-DF2's tests of this slab with Cl, CO and an adatom, a finer k-mesh than the energies' moved an energy of adsorption by up to 0.02 eV (1.4%), a wider cell (where the site was the same) by 0.03 eV (2.2%), and more held layers by 0.04 eV (3.0%), where the percentages are of those energies' mean size.", "method": "Plane-wave PAW DFT in our DFT code. rev-vdW-DF2 made the structures and vibrations, from starts that learned potentials proposed, and r²SCAN+rVV10, optB88-vdW and RPBE are single points on those structures. optB88-vdW is close kin to rev-vdW-DF2, so their agreement shows little, and RPBE has no dispersion, so it binds large fragments too weakly. A star marks what is adsorbed. Each fragment is alone in its cell on a clean face, where a film that grows is crowded and rough. Energies are electronic, with no zero-point energy unless they say so. The slab is Cu64, with its lowest 32 atoms held, in a cell of 0.90 nm² by 22.5 Å, with a dipole correction. Its k-mesh is 2×2 shifted for structures and 4×4 shifted for energies, which are extrapolated from a Gaussian smearing of 0.2 eV. Each energy had a search for lower electronic states. rev-vdW-DF2's also tested for a magnet, and the other methods have spin only where it found one. Wavenumbers are with the slab held still, so by the reduced mass the stretch of a bond to one of its atoms is too low, by up to about half where that atom is much the lighter. Reactants and products are each at their lowest found, and apart, from runs that aren't among those timed here. Atoms count as bonded within 1.22 times the sum of their covalent radii plus 0.1 Å, and hollows of different stacking aren't told apart.", "search": "The learned potential PET-MAD began 18 scans and 40 guesses with the bonds half made, and refined the lowest, which it also tried at 24 other places. Another learned potential climbed from 32 copies of the lowest tops. DFT tried 3 of the lowest paths, and a lower one may exist. Moves between sites and conformers are taken to be faster than the step. One calculator jumped between all these structures, which is the likely cause of any warning on its trajectory's energy.", "known_errors": ["Against 15 barriers of small molecules on Ru, Rh, Ir and NiAl, derived from measurements (three are those of functionals that match molecular beams, one of them RPBE), the mean absolute error was 0.41 eV (46% of the mean size) in rev-vdW-DF2, 0.50 (55%) in r²SCAN+rVV10, 0.35 (39%) in optB88-vdW and 0.16 (18%) in RPBE. On average rev-vdW-DF2 put the 7 from the gas 0.56 eV (77%) too low, the 5 splittings on the surface 0.29 eV (31%) too low and the 3 recombinations 0.28 eV (22%) too high. In rev-vdW-DF2, 29 differences between them of over 0.2 eV (0.87 on average) were 58% off, and 86% had the right sign. So rev-vdW-DF2 missed our pass mark (0.2 eV and 25%, with differences under 50% off and 85% right in sign). RPBE met it. Trends between faces are barely tested. No measured case had a halogen, a precursor or a large ligand, or was on Mo or a silicide.", "A random 162 steps were searched again on PET-MAD alone, about three times as hard and from another seed. In rev-vdW-DF2 its top was over 0.1 eV lower (about 14% of a typical barrier) in 24, and that much higher in 11. Only 10 of the lower ones were converged saddles that lead to the products, and those were at most 0.5 eV lower.", "As a test of the program alone, VASP made r²SCAN+rVV10 single points on the same structures for 1099 steps of smaller fragments without spin. Its barriers differed from our DFT code's by a mean 0.004 eV (0.6% of their mean size), and by at most 0.03."], "outcome": "The top is a saddle that was converged on DFT's forces, with a negative curvature along its mode. DFT relaxations from its two sides gave the structures before and after it. Those could stop at 0.05 eV/Å, so either may be a shelf and no true minimum.", "top_above_the_reactants_eV": {"rev-vdW-DF2": 0.85, "r²SCAN+rVV10": 0.91, "optB88-vdW": 0.91, "RPBE": 0.82, "range": "0.09 eV, 10% of their mean size (0.06 eV without RPBE)"}, "reaction_energy_eV": {"rev-vdW-DF2": 0.42, "r²SCAN+rVV10": 0.43, "optB88-vdW": 0.47, "RPBE": 0.39, "range": "0.08 eV, 19% of their mean size (0.05 eV without RPBE)", "signs": "agree"}, "rates": {"about": "By transition-state theory, at kT/h over the highest in free energy of the top and the two sides, with no tunnelling, diffusion or count of equivalent paths. Where two fragments meet, a constant is per site, and is to be multiplied by both coverages. The adsorbate's atoms vibrate harmonically on a rigid slab, with imaginary modes and those under 50 cm⁻¹ raised to that, which understates the entropy of what is loosely bound.", "°C": [200, 300, 400], "forward": {"rev-vdW-DF2_zero_point_change_to_the_top_eV": -0.15, "rev-vdW-DF2_prefactor_over_the_top_at_300_°C_per_s": "6.4e+12", "log10_rate_constant_per_s": {"rev-vdW-DF2": [5.3, 6.6, 7.6], "r²SCAN+rVV10": [4.6, 6.1, 7.1], "optB88-vdW": [4.7, 6.1, 7.2], "RPBE": [5.6, 6.9, 7.8], "range": [1.0, 0.8, 0.7], "range_without_RPBE": [0.7, 0.5, 0.5]}}, "backward": {"rev-vdW-DF2_zero_point_change_to_the_top_eV": -0.03, "rev-vdW-DF2_prefactor_over_the_top_at_300_°C_per_s": "8.2e+12", "log10_rate_constant_per_s": {"rev-vdW-DF2": [8.5, 9.4, 9.9], "r²SCAN+rVV10": [8.0, 8.9, 9.6], "optB88-vdW": [8.4, 9.3, 9.8], "RPBE": [8.6, 9.4, 10.0], "range": [0.6, 0.5, 0.4], "range_without_RPBE": [0.5, 0.5, 0.3]}}}, "in_rev-vdW-DF2": {"apart": {"CH2OH*": "C to 2 Cu; O to 1 Cu", "CHOH*": "C to 2 Cu", "H*": "H to 3 Cu"}, "along_the_path": {"before": {"eV_against_the_top_on_the_structures_mesh": -0.81, "parting_C1–H2_Å": 1.1, "bonded": "C to 2 Cu"}, "top": {"eV_against_the_top_on_the_structures_mesh": 0.0, "parting_C1–H2_Å": 1.69, "bonded": "C to 2 Cu; H to 1 Cu"}, "after": {"eV_against_the_top_on_the_structures_mesh": -0.4, "parting_C1–H2_Å": 2.87, "bonded": "C to 2 Cu; H to 3 Cu"}}, "at_the_top": {"bonds_to_the_slab_Å": {"C1–Cu(s)": [2.06, 2.08], "H2–Cu(s)": [1.62]}, "own_bonds_Å": {"C1–H3": 1.1, "C1–O4": 1.36, "O4–H5": 0.98}, "bader_charge_e": -0.29, "bader_charges_e": {"C1": 0.29, "H2": -0.13, "H3": 0.05, "O4": -1.05, "H5": 0.54}, "work_function_eV": {"clean": 5.02, "with_it": 4.92}, "d_band_centre_of_the_bonded_atoms_when_clean_eV": -2.44, "largest_move_of_a_slab_atom_Å": 0.15, "wavenumbers_cm-1": "828i 84 105 185 229 389 511 594 928 1104 1186 1374 1410 2953 3438", "structure_Å": "C1 0.00 0.00 1.73; H2 -1.37 -0.89 1.30; H3 -0.70 0.68 2.24; O4 0.73 -0.58 2.72; H5 1.41 -1.17 2.31; Cu(s) -0.34 -1.17 0.08; Cu(s) 0.92 0.99 0.15"}}, "run_times": ["a search for a fragment's poses with the learned potential PET-MAD (69 atoms): 144 s on 16 vCPUs (AMD EPYC).", "a search for a step's saddles with the learned potential PET-MAD (69 atoms): 505 s on 16 vCPUs (Intel Xeon).", "rev-vdW-DF2 search for a saddle and its ends in our DFT code, with the learned potential PET-MAD choosing the steps (69 atoms): 742 s on 16 vCPUs (AMD EPYC).", "rev-vdW-DF2 relaxation of a slab in our DFT code (64 atoms): 33 s on 16 vCPUs (AMD EPYC).", "rev-vdW-DF2 single point on a slab in our DFT code, with a search for lower electronic states, 3 runs (64 to 69 atoms): 61 to 412 s each on 16 vCPUs (AMD EPYC, Intel Xeon).", "r²SCAN+rVV10 single point on a slab in our DFT code, with a search for lower electronic states, 2 runs (64 to 69 atoms): 156 to 495 s each on 16 vCPUs (AMD EPYC, Intel Xeon).", "optB88-vdW single point on a slab in our DFT code, with a search for lower electronic states, 2 runs (64 to 69 atoms): 51 to 76 s each on 16 vCPUs (AMD EPYC).", "RPBE single point on a slab in our DFT code, with a search for lower electronic states, 2 runs (64 to 69 atoms): 42 to 145 s each on 16 vCPUs (AMD EPYC, Intel Xeon).", "searches for saddles and their ends with a learned potential, and not DFT (69 atoms): 16 s on one shared H100.", "rev-vdW-DF2 force constants of an adsorbate by finite differences in our DFT code (69 atoms): 402 s on 16 vCPUs (AMD EPYC)."]}